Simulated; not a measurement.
{"formula": "ReBr3", "space_group": "R-3m", "property": "band gap under pressure", "method": {"name": "r²SCAN+rVV10, from cells of slightly less and more volume with the shape and atoms relaxed, at 0 K", "program": "our DFT code", "known_error": "In our tests of r²SCAN on nine mostly stiff crystals without moments, the gap's dE/d ln V was on average 1.0 eV from the measured one and its dE/dP 7 meV per GPa, though a soft crystal's error per GPa can be many times that."}, "notes": ["Its molecules, chains or layers are only weakly bound to one another, so the modulus, and any slope per GPa, is rough.", "The slopes leave out spin–orbit coupling, which can change them."], "caution": "The crystal's structure or ground state is in some doubt; see the notes after the results.", "values": {"gap_slope_with_pressure_meV_per_GPa": -103, "gap_slope_with_log_volume_eV": 1.3, "least_direct_gap_slope_with_log_volume_eV": 1.86, "hydrostatic_bulk_modulus_GPa": 12.6}, "structure": {"cell": {"a": 10.658, "c": 21.831}, "sites": [["Re", "18h", 0.076, 0.924, 0.2756], ["Br", "18h", 0.1068, 0.8932, 0.1682], ["Br", "18h", 0.1062, 0.8938, 0.3885], ["Br", "18h", 0.1594, 0.8406, 0.7221]], "relaxed_in": "r²SCAN+rVV10", "starting_structure": "a calculated one from the Materials Cloud three-dimensional crystals database, as copied in the data set Massive Atomic Diversity"}, "ground_state": {"method": "r²SCAN+rVV10", "program": "our DFT code", "energy_above_hull_meV_per_atom": 0, "band_gap_eV": 1.0, "band_gap_with_spin_orbit_eV": 0.99, "magnetic_order": "none"}, "notes_on_the_results": {"notes": ["With 2% less and more volume (steps of 0.02 in ln V), and the shape and atoms relaxed, the pressure changes by +0.28 and −0.23 GPa, which is a bulk modulus of 12.6 GPa. Each 1% of volume changes a by 0.08% and c by 0.85%.", "The r²SCAN+rVV10 gap changes by −26 meV when squeezed and by +26 meV when stretched, so dE/d ln V is 1.30 eV and dE/dP is −103.3 meV per GPa.", "The least direct gap changes by −39 meV when squeezed and by +35 meV when stretched, so its dE/d ln V is 1.86 eV and its dE/dP is −147.2 meV per GPa.", "The remaining notes are on the crystal's structure and ground state.", "An estimate puts this formula's other structure higher. It rests on a stored DFT result in VASP's r²SCAN+rVV10, shifted by a fit to the scale of our DFT code's r²SCAN+rVV10. Only the shift depends on a structure that a learned potential relaxed.", "At its size, the gap in r²SCAN+rVV10 is typically 20 to 40% too narrow, by our tests, and can be under half the real one."]}, "run_times": {"this_property": ["Our DFT code, r²SCAN+rVV10 relaxation in a fixed cell, 5 runs (24 atoms, 4×4×4 k-mesh): from 14 s (1 step) to 33 s (5 steps) on 16 vCPUs (AMD EPYC), summing to 1.9 min.", "Our DFT code, r²SCAN+rVV10 single point with band energies, 3 runs (24 atoms): from 11 s (3×3×3 k-mesh, bands at 24 k-points) to 15 s (50 k-points, bands at 23 k-points) on 16 vCPUs (AMD EPYC), summing to 38 s.", "Together these used 41 vCPU-minutes."]}}